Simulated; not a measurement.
{"formula": "Ba2IrAgC", "space_group": "P4/mmm", "property": "optical response and colour of a metal", "method": {"name": "r²SCAN", "program": "dft", "known_error": "In our tests on 21 metals, its reflectance near 633 nm missed the measured one by 4 percentage points in the median, but by 19 to 28 in copper, TiN and AuAl₂, and in an earlier test by 38 in VN."}, "notes": ["The spectrum is that of independent particles, without local fields or spin–orbit coupling. The free electrons' damping isn't calculated, but taken as 0.1 eV. The transitions between bands are smeared by 0.1 eV, and their lifetimes, which would smooth peaks and dips, are left out.", "A reflectance is a flat surface's at normal incidence, and the colour is that of its mirror reflection in daylight. They and ε are means over polarisations. The film is free-standing and has that mean ε, and the sunlight is AM1.5G. The sphere is far smaller than the wavelength, and a value for a range is a mean over photon energy.", "r²SCAN puts the filled d bands of Ag too high, so any transitions from them begin too low, in a true metal by some tenths of an eV.", "The lowest plasmon is taken as the first energy at which ε₁ rises through zero with an ε₂ under 2, or under 5 if that zero is sharp. The strongest peak of energy loss can lie far higher. Over 8 eV ε₁ often grazes zero, so the plasmon can be many eV wide, and another zero could have counted. Its energy hasn't been tested against measurement."], "structure": {"cell": {"a": 5.874, "c": 3.864}, "sites": [["Ba", "2e", 0, 0.5, 0.5], ["Ir", "1a", 0, 0, 0], ["Ag", "1c", 0.5, 0.5, 0], ["C", "1b", 0, 0, 0.5]], "relaxed_in": "r²SCAN", "starting_structure": "a calculated one from the Alexandria database"}, "values": {"unscreened_plasma_energy_of_free_electrons_eV": 3.9, "least_unscreened_plasma_energy_over_polarisations_eV": 2.45, "polarisation_of_plasmon_and_onset": "along c", "lowest_plasmon_eV": 8.91, "interband_onset_eV": null, "reflectance_percent": {"450 nm": 42, "550 nm": 47, "633 nm": 52, "650 nm": 52}, "permittivity_at_633_nm": {"ε1": -3.1, "ε2": 14}, "interband_ε2": {"0.5 eV": 1.0, "0.75 eV": 2.0, "1 eV": 3.8, "1.25 eV": 11, "1.5 eV": 19, "2 eV": 13, "3 eV": 5.8, "5 eV": 3.6}, "plasmonic_quality_−ε1/ε2_at_633_nm": 0.22, "colour_CIELAB": {"L*": 74, "a*": 2, "b*": 6, "C*": 7}, "sunlight_absorbed_by_an_opaque_piece_percent": 52, "daylight_through_a_10_nm_film_percent": 41, "width_of_hyperbolic_range_eV": 0.37, "absorption_of_a_small_sphere_in_water_um2_per_um3": {"400 to 700 nm": 27, "700 to 1350 nm": 5.8}, "mean_interband_ε2_from_800_to_2500_nm": 7.1}, "ground_state": {"method": "r²SCAN", "program": "dft", "energy_above_hull_meV_per_atom": 34, "magnetic_order": "none"}, "notes_on_the_results": {"notes": ["The free electrons' plasma energy is 3.90 eV (2.5 across c and 5.8 along c). The plasmon is given for light polarised along c, where the crystal conducts best. That polarisation's ε₁ first rises through zero at 1.23 eV, but with an ε₂ of 9.7 that is too damped to count as a plasmon. The lowest zero that is sharp, or has little loss, is the plasmon at 8.91 eV.", "Up to 8 eV, the mean ε₂ of the transitions between bands has a local peak of 21 at 1.6 eV. For light polarised along c, the ε₂ of the transitions between bands is already over 1 at 0.3 eV, the lowest energy that is looked at, so no onset is given. But it falls under 1 higher up. Counting only energies below 5 eV, it stays there longest from 0.39 eV, and that stretch ends at 0.89 eV. A clear window, in which it stays under 1 just above the plasmon, is looked for only where the plasmon lies under 5 eV.", "At 633 nm, by axis, ε is −0.24 + 13i across c and −8.8 + 16i along c. Depending on the polarisation, it reflects 46% across c and 63% along c, a contrast of 17 points.", "The absorption of a small sphere of it in water has no strong, clear peak between 0.5 and 5 eV, but rises to 59 μm² per μm³ by 5 eV. The sphere's plasmon needs ε₁ near −3.5 and a small ε₂.", "From 0.73 eV to 1.10 eV the crystal is hyperbolic: ε₁ is negative for one polarisation and positive for another, and in both larger in size than ε₂. The loss matters least at 1.00 eV, where ε is 12 + 5.1i across c and −14 + 5.7i along c. Its lower end is set by the positive ε₁, and just beyond it ε is 4.0 + 4.3i across c. Its upper end is set by the negative ε₁, and just beyond it ε is −6.5 + 6.9i along c."]}, "run_times": {"this_property": ["r²SCAN single point with independent-particle optics (5 atoms, 432 k-points, 86 bands, k·p interpolation between the k-points): 78 s on 4 vCPUs (Intel Xeon)."]}}